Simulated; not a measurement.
{"material": "amorphous HfO₂", "defect": "H in place of O", "method": "These results are calculated by density functional theory, in the hybrid HSE06 unless a key names another functional. The film is modelled by 6 periodic cells, with no surface, which were chosen from 12 for a low energy and a wide gap. First the learned potential PET-MAD-S 1.6 quenched them from the melt at about 70 K/ps, with springs to keep hot anions from pairing. r²SCAN then aged each by keeping whichever of over 100 local disturbances lowered it, and r²SCAN+rVV10 relaxed it to zero stress. Plain r²SCAN then relaxed its atoms once more. Each site is a random O atom of a cell. The film only relaxes about the defect, and isn't melted or annealed with it, so an impurity that was there during growth may be bonded otherwise. Our plane-wave PAW DFT code relaxed each charge at fixed volume and spin, first in r²SCAN (500 eV) from distorted starts and from the neighbouring charges' structures, and then in HSE06 (450 eV) from the best of those, at Γ. Spin–orbit coupling and zero-point motion are left out. Charged cells have Kumagai and Oba's correction, and vertical levels that of Gake et al., both in our own code, with the film's dielectric constants from perturbation theory in r²SCAN, at Γ in one to three of its cells.", "known_error": "In our tests, mostly on vacancies, H and main-group guests in oxides and nitrides, a site's thermodynamic level in HSE06 moved by 0.05 eV in VASP at the same structures (root mean square), by 0.2 in a cell four times as large, and by 0.2 with 60% more starts, which moved a mean of six sites by 0.1. Most hardly moved, and a few by 1 eV or more. Those starts moved HSE06's vertical levels by 0.4 eV, and formation energies in both HSE06 and r²SCAN by 0.2, apart from two sites in Si₃N₄. Where we compared them, HSE06's gaps of such cells lay from about 1.5 eV under measured ones (SiO₂ and AlN) to about 1 over (Nb₂O₅), so whether a level near an edge is in a real film's gap isn't settled.", "check_against_measurements": "In HSE06, eleven vertical levels in amorphous oxides were 0.9 eV from measured absorption, photoemission and detrapping energies (root mean square), which misses our bar of 0.6, though an absorption also has the attraction that these leave out. The error in a change was 1.2 eV, against 2.1 for predicting none. HSE06's thermodynamic levels in two silicate glasses failed against redox potentials in melts: under 80% of pairs were in order, and changes were worse than predicting none. A melt compensates each charge and these cells don't, and the errors follow the defect's charge, by about 1 eV for each unit.", "definitions": "A level is the Fermi level at which two relaxed charges are equal in energy, whatever barrier lies between them. A vertical level keeps the atoms of its first charge, and has no attraction between electron and hole. Each method's edges are its own highest filled and lowest empty levels of the same cell with nothing added. They can be tail states, and they and the film's own traps can lie on the miscoordinated atoms that a fast quench leaves. U is the level at which a charge gains an electron less that at which it loses one. It is given only at sites where every carrier is on or beside the defect, so its mean needn't be the difference of the mean levels. A carrier counts as spread if under about half of it lies in a sphere of 15 atoms' volume. So small a cell can't hold a shallow, hydrogen-like state. A state with no unpaired electron is spin-restricted. Each method has its own state of each charge, which is the lowest that it found, except that one with a spread carrier has to be 0.7 eV lower to count, and one with a carrier trapped elsewhere 0.5 eV. Charges that weren't tried can be lower, as the film itself can trap further carriers. A bond is any contact within 0.45 Å of the covalent radii's sum that no third atom bridges at over 80°. Formation energies have the Fermi level at the method's own valence edge, and exchange atoms with H₂ molecules and O₂ molecules. They leave out what the glass itself gained, where undoing the defect shows a gain. An atom's spin or share is that in its Voronoi cell.", "charges_tried": ["+1", "0", "−1"], "site": "1 of 6", "place_angstrom": [1.65, 5.54, 2.61], "bonds_of_the_O_that_was_there_in_r2scan": "Hf at 2.04, Hf at 2.05, Hf at 2.21, Hf at 2.78 Å", "the_host_cells_atoms_by_number_of_bonds_in_r2scan": {"Hf": {"6": 14, "7": 14, "8": 8}, "O": {"2": 1, "3": 41, "4": 29, "5": 1}}, "structure_before_relaxing_made_from_the_r2scan_host": {"lattice_angstrom": [[10.566, 0.143, -0.157], [0.142, 10.863, -0.103], [-0.16, -0.101, 11.085]], "positions_angstrom": {"Hf1": [2.83, 9.88, 4.2], "Hf2": [1.1, 7.46, 5.82], "Hf3": [1.39, 3.92, 6.67], "Hf4": [3.85, 0.9, 6.82], "Hf5": [7.63, 8.93, 0.02], "Hf6": [0.51, 0.97, 2.54], "Hf7": [5.43, 5.91, 0.82], "Hf8": [6.88, 2.79, 9.57], "Hf9": [0.2, 3.37, 9.79], "Hf10": [7.76, 5.95, 9.0], "Hf11": [4.7, 8.28, 9.58], "Hf12": [6.27, 1.46, 5.02], "Hf13": [2.4, 4.17, 1.29], "Hf14": [4.3, 10.54, 1.34], "Hf15": [9.91, 8.02, 3.05], "Hf16": [9.15, 10.54, 5.29], "Hf17": [3.37, 2.3, 9.87], "Hf18": [4.66, 7.24, 6.59], "Hf19": [7.89, 0.35, 2.36], "Hf20": [9.37, 0.56, 10.02], "Hf21": [6.86, 10.21, 8.13], "Hf22": [10.09, 8.23, 8.78], "Hf23": [8.76, 3.55, 6.16], "Hf24": [6.33, 8.5, 3.11], "Hf25": [0.06, 4.59, 3.46], "Hf26": [2.98, 2.38, 4.25], "Hf27": [1.3, 10.69, 7.79], "Hf28": [5.25, 2.62, 1.64], "Hf29": [8.43, 3.65, 1.19], "Hf30": [0.07, 6.25, 0.44], "Hf31": [7.87, 7.48, 5.91], "Hf32": [2.57, 5.91, 9.0], "Hf33": [5.49, 4.24, 6.86], "Hf34": [1.37, 9.25, 11.39], "Hf35": [6.95, 5.21, 3.91], "Hf36": [3.57, 5.76, 3.68], "O37": [3.37, 9.23, 10.92], "O38": [9.57, 8.49, 5.09], "O39": [4.22, 0.54, 4.81], "O40": [8.63, 4.25, 3.15], "O41": [2.27, 2.12, 6.36], "O42": [9.65, 5.28, 9.69], "O43": [7.63, 1.1, 8.89], "O44": [7.4, 4.0, 7.93], "O45": [3.64, 5.94, 1.58], "O46": [0.39, 12.24, 8.94], "O47": [6.81, 3.52, 5.24], "O48": [5.11, 5.43, 5.17], "O49": [10.19, 3.73, 7.6], "O50": [8.99, 2.66, 10.37], "O51": [10.46, 3.65, 5.08], "O52": [4.62, 2.68, 5.79], "O53": [3.1, 7.26, 5.18], "O54": [4.35, 1.15, 11.2], "O55": [5.33, 8.9, 7.7], "O56": [0.48, 11.11, 0.58], "O57": [2.15, -0.59, 2.12], "O58": [1.9, 2.61, -0.04], "O59": [2.14, 3.74, 8.69], "O60": [1.23, 8.68, 4.12], "O61": [7.28, 10.46, 4.15], "O62": [7.04, 4.73, 10.56], "O63": [3.84, 1.41, 2.5], "O64": [6.16, 7.8, 1.01], "O65": [2.97, 0.69, 8.67], "O66": [1.38, 2.88, 2.81], "O67": [6.01, 9.84, 10.01], "O68": [10.43, 4.32, 0.96], "O69": [8.49, 10.78, 0.35], "O70": [8.93, 7.05, 7.67], "O71": [0.64, 8.7, 7.35], "O72": [0.51, 8.13, 1.46], "O73": [8.61, 9.6, 9.19], "O74": [5.5, 6.5, 3.01], "O75": [8.98, 7.48, 10.52], "O76": [10.68, 6.4, 4.44], "O77": [6.57, 1.85, 3.04], "O78": [4.28, 3.85, 0.23], "O79": [2.4, 4.37, 4.91], "O80": [1.57, 5.08, 10.73], "O81": [3.95, 5.31, 7.51], "O82": [3.97, 3.81, 2.96], "O83": [7.83, 7.12, 3.82], "O84": [8.25, 5.44, 5.61], "O85": [5.99, 8.08, 5.23], "O86": [9.84, 10.76, 3.3], "O87": [0.06, 11.17, 6.43], "O88": [6.11, -0.6, 1.78], "O89": [9.62, 6.34, 2.04], "O90": [6.39, 6.3, 7.3], "O91": [4.21, 6.37, 10.19], "O92": [3.28, 7.69, 8.19], "O93": [6.61, 7.43, 9.67], "O94": [6.91, 2.36, 0.45], "O95": [5.85, 0.65, 6.95], "O96": [9.22, 1.97, 2.02], "O97": [1.09, 7.4, 10.07], "O98": [8.2, 1.56, 5.74], "O99": [6.47, 4.42, 1.95], "O100": [8.0, 9.49, 6.66], "O101": [0.52, 9.84, 9.56], "O102": [8.29, 8.94, 2.13], "O103": [1.32, 5.94, 7.26], "O104": [1.69, 0.76, 4.18], "O105": [2.78, 10.13, 6.31], "O106": [4.37, 9.18, 3.05], "O107": [5.03, 2.86, 8.65], "H108": [1.65, 5.54, 2.61]}}, "gap_in_hse06_ev": 5.63, "gap_in_r2scan_ev": 4.49, "levels": [{"charges": "+1/0", "above_valence_edge_in_hse06_ev": 4.76, "below_conduction_edge_in_hse06_ev": 0.87, "above_valence_edge_in_r2scan_ev": 3.94, "notes_on_hse06": ["Here the spin changes on the atoms beside the H, and hardly on the H itself."]}, {"charges": "0/−1", "above_valence_edge_in_hse06_ev": 4.95, "below_conduction_edge_in_hse06_ev": 0.69, "above_valence_edge_in_r2scan_ev": 4.13, "notes_on_hse06": ["Here the spin changes on the atoms beside the H, and hardly on the H itself."]}], "vertical_levels": [{"from_charge": "+1", "to_charge": "0", "above_valence_edge_in_hse06_ev": 5.57, "below_conduction_edge_in_hse06_ev": 0.07}, {"from_charge": "0", "to_charge": "+1", "above_valence_edge_in_hse06_ev": 3.8, "below_conduction_edge_in_hse06_ev": 1.84}, {"from_charge": "0", "to_charge": "−1", "above_valence_edge_in_hse06_ev": 5.81, "below_conduction_edge_in_hse06_ev": -0.18, "notes_on_hse06": ["Here it lies within the conduction band."]}, {"from_charge": "−1", "to_charge": "0", "above_valence_edge_in_hse06_ev": 3.95, "below_conduction_edge_in_hse06_ev": 1.69}], "u_by_charge_in_hse06_ev": {"0": 0.18}, "states_in_hse06": [{"charge": "+1", "unpaired_electrons": 0, "lowest_of_the_charges_tried_at_fermi_levels": "below 4.76 eV", "formation_energy_in_hse06_ev": 0.23, "formation_energy_in_r2scan_ev": 1.27, "correction_included_in_hse06_ev": 0.04, "bonds_of_the_added_H": "Hf at 1.93, Hf at 1.96 Å", "unpaired_electrons_tried_in_either_method": [0], "starts": {"HSE06": 1, "r²SCAN": 8}, "largest_force_ev_per_angstrom": 0.038, "relaxed_positions_of_atoms_that_moved_over_0.15_angstrom": {"Hf7": [5.21, 5.95, 0.98], "Hf36": [3.62, 5.75, 3.86], "O45": [3.39, 6.0, 1.8], "O62": [7.19, 4.66, 10.54], "O76": [10.86, 6.42, 4.27], "O91": [4.1, 6.41, 10.31], "H108": [1.48, 5.41, 2.47]}}, {"charge": "0", "unpaired_electrons": 1, "carriers": "on or beside the defect", "lowest_of_the_charges_tried_at_fermi_levels": "above 4.76 eV and below 4.95 eV", "formation_energy_in_hse06_ev": 4.99, "formation_energy_in_r2scan_ev": 5.21, "bonds_of_the_added_H": "Hf at 1.93, Hf at 1.95, Hf at 2.24 Å", "atoms_with_most_spin": [{"atom": "Hf13", "spin": 0.36, "from_the_added_atom_angstrom": 1.9, "bonds": "H at 1.93, O at 2.10, O at 2.15, O at 2.17, O at 2.22, O at 2.25, O at 2.41, O at 2.44 Å"}, {"atom": "H108", "spin": 0.14}, {"atom": "Hf30", "spin": 0.12, "from_the_added_atom_angstrom": 2.9, "bonds": "O at 2.06, O at 2.11, O at 2.11, O at 2.11, O at 2.21, O at 2.21, O at 2.22 Å"}], "unpaired_electrons_tried_in_either_method": [1], "starts": {"HSE06": 1, "r²SCAN": 11}, "largest_force_ev_per_angstrom": 0.033, "relaxed_positions_of_atoms_that_moved_over_0.15_angstrom": {"Hf7": [5.22, 5.94, 0.94], "O45": [3.41, 6.03, 1.75], "O76": [10.84, 6.41, 4.31], "H108": [1.65, 5.37, 2.72]}}, {"charge": "−1", "unpaired_electrons": 0, "carriers": "on or beside the defect", "lowest_of_the_charges_tried_at_fermi_levels": "above 4.95 eV", "formation_energy_in_hse06_ev": 9.94, "formation_energy_in_r2scan_ev": 9.34, "correction_included_in_hse06_ev": 0.13, "bonds_of_the_added_H": "Hf at 1.90, Hf at 1.93, Hf at 2.00 Å", "other_minima": [{"uncorrected_energy_over_this_in_hse06_ev": 0.16, "unpaired_electrons": 2, "carriers": "some trapped elsewhere in the film"}], "unpaired_electrons_tried_in_either_method": [0, 2], "starts": {"HSE06": 2, "r²SCAN": 16}, "largest_force_ev_per_angstrom": 0.012, "relaxed_positions_of_atoms_that_moved_over_0.15_angstrom": {"Hf7": [5.21, 5.94, 0.95], "Hf13": [2.33, 4.25, 1.42], "Hf25": [0.0, 4.67, 3.25], "Hf36": [3.59, 5.72, 3.85], "O45": [3.41, 6.05, 1.77], "O62": [7.18, 4.65, 10.51], "O68": [10.2, 4.3, 0.81], "O76": [10.87, 6.45, 4.23], "O79": [2.59, 4.33, 5.09], "O81": [4.04, 5.36, 7.62], "O91": [4.1, 6.44, 10.31], "H108": [1.94, 5.12, 3.06]}}]}